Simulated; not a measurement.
{"series": "Capture at the (0/-1) level of defects on a site of La in rhombohedral LaAlO₃", "what_changes": "the atom that is put in", "about": "These values are gathered from the members' own records, and the series may have further members that aren't given here. A pair of members is compared in the methods that have both. The methods disagree on it if two put it in opposite orders, each by more than any stated margin, and it's otherwise too close to tell if one is within that margin. Signs are counted likewise. A percentage is null where the mean size is within the margin. Agreement between methods doesn't show that they're right.", "quantities": [{"quantity": "the level above the valence band, in eV", "methods_and_checks": ["DFT, in supercells of 120 to 224 sites, with the screened hybrid HSE06, r²SCAN with 1/ε∞ of exact exchange (DD-r²SCAN), the middle-range hybrid HISS and plain r²SCAN. Each has its own band edges and its own curves, along the line between the two charges' minima. A small v is a vacancy. HSE06's levels passed their lab check, missing 55 measured ones, mostly in Si, Ge and GaN, by 0.13 eV on average (10% of the gap), while HISS's and r²SCAN's failed it. HSE06's differences within a host missed by 0.14 eV, nearly their own mean size, its only three in oxides were about 0.4 eV too shallow, and no gate oxide or silicon nitride was checked."], "members": [{"member": "v_La", "note": "Its own record has further notes.", "HSE06": 0.55, "DD-r²SCAN": 1.02, "HISS": 1.02}, {"member": "Ca_La", "HSE06": 0.27, "DD-r²SCAN": 0.68, "HISS": 0.62}, {"member": "Sr_La", "HSE06": 0.22, "DD-r²SCAN": 0.64, "HISS": 0.59}], "agreement": {"margin": 0.03, "all methods": {"on_each_member's_sign": {"agree": 3, "disagree": 0}, "on_each_pair's_order": {"agree": 2, "disagree": 0, "too_close_to_tell": 1}}, "DD-r²SCAN against HSE06": {"on_each_member's_sign": {"agree": 3, "disagree": 0}, "on_each_pair's_order": {"agree": 3, "disagree": 0}, "mean_difference": 0.433, "mean_absolute_difference_as_percent_of_the_mean_size": 125.0, "mean_absolute_difference_in_changes_between_members_as_percent_of_their_mean_size": 18.2}, "HISS against HSE06": {"on_each_member's_sign": {"agree": 3, "disagree": 0}, "on_each_pair's_order": {"agree": 2, "disagree": 0, "too_close_to_tell": 1}, "mean_difference": 0.397, "mean_absolute_difference_as_percent_of_the_mean_size": 114.4, "mean_absolute_difference_in_changes_between_members_as_percent_of_their_mean_size": 36.4}}}, {"quantity": "the mean of the two charges' relaxation energies, in eV", "methods_and_checks": ["DFT, in supercells of 120 to 224 sites, with the screened hybrid HSE06, r²SCAN with 1/ε∞ of exact exchange (DD-r²SCAN), the middle-range hybrid HISS and plain r²SCAN. Each has its own band edges and its own curves, along the line between the two charges' minima. A small v is a vacancy. These missed their lab check: 20 in HSE06, mostly in GaN, were too large by 0.17 eV on average (53% of their mean), as an offset and not a factor, though changes within a host were good to 28%."], "members": [{"member": "v_La", "note": "Its own record has further notes. HSE06's, DD-r²SCAN's and HISS's rest on an extended curve.", "HSE06": 1.09, "DD-r²SCAN": 1.24, "HISS": 1.43}, {"member": "Ca_La", "note": "HSE06's, DD-r²SCAN's and HISS's rest on an extended curve.", "HSE06": 0.93, "DD-r²SCAN": 1.08, "HISS": 1.19}, {"member": "Sr_La", "note": "HSE06's, DD-r²SCAN's and HISS's rest on an extended curve.", "DD-r²SCAN": 1.02, "HISS": 1.14}]}, {"quantity": "the classical barrier to capturing a hole, in eV, where the level is in the gap and the curves give one under 2.5", "methods_and_checks": ["DFT, in supercells of 120 to 224 sites, with the screened hybrid HSE06, r²SCAN with 1/ε∞ of exact exchange (DD-r²SCAN), the middle-range hybrid HISS and plain r²SCAN. Each has its own band edges and its own curves, along the line between the two charges' minima. A small v is a vacancy. These missed their lab check: half of 16 in HSE06 were 0.12 to 2.3 eV where the measured activation energy is under 0.09, so a high one doesn't show that the real capture is slow."], "members": [{"member": "v_La", "note": "Its own record has further notes. HSE06's, DD-r²SCAN's and HISS's rest on an extended curve.", "HSE06": 0.06, "DD-r²SCAN": 0.0, "HISS": 0.02}, {"member": "Ca_La", "note": "HSE06's, DD-r²SCAN's and HISS's rest on an extended curve.", "HSE06": 0.08, "DD-r²SCAN": 0.02, "HISS": 0.05}, {"member": "Sr_La", "note": "HSE06's, DD-r²SCAN's and HISS's rest on an extended curve.", "DD-r²SCAN": 0.02, "HISS": 0.05}]}]}